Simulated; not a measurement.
{"formula": "EuSnF7", "space_group": "P2_1/c", "property": "orbital make-up of the electronic states", "method": {"name": "r²SCAN, with Löwdin's projections of the states", "program": "our DFT code", "known_error": "In our tests on 61 crystals, our DFT code and VASP agreed within 0.05 eV on a centre and 1 point on a share nine times in ten, but another choice of orbitals often changes a share by 10 to 60% of itself, and typically moves a centre by 0.1 eV, or by 0.3 for an early metal's d and 0.7 for a metal's p."}, "notes": ["Our DFT code projects the states on free atoms' orbitals, made orthogonal by Löwdin's method, and our own script averages over energy, so counts and shares are approximate.", "A shell's centre is the mean energy of the middle 80% of its filled states, over all its element's atoms, and its marks are the means around their 10% and 90% points. Its count includes its share of the bonds, so a formally empty shell has one too.", "What a shell has below the lowest energy that is counted, as in the 2s bands of N, O and F, is left out, so its count can be short.", "Energies are from the valence-band top, and states are counted down to −12 eV, or −17 for Sn 5s. A shell may have gaps between its marks, so its centre is a mean and needn't be a level. Weight in a distant band can pull a mark far out, and the centre too.", "The shares of the highest filled and the lowest empty state are means over any states that are degenerate with them. Those within 0.3 eV can differ, since a flatter band nearby can outweigh that state.", "The rest of the states lies in shells that aren't named, such as most elements' outer s, or in no orbital, as between the atoms. Most metals' empty p shells aren't projected on, so their neighbours' counts and shares take in part of that weight.", "The d shell of Eu is wide enough to take in part of the neighbours' states, so its weight in the filled states can be too high.", "These states are calculated without spin–orbit coupling, which would split Eu 4f and Sn 5p.", "The remaining notes are on the crystal's structure and ground state.", "r²SCAN puts Eu's filled 4f levels too high, which narrows the gap of a compound of divalent Eu or closes it, and its volume can be 5% too small. It also binds trivalent Eu too weakly, by about 0.6 eV for each Eu atom beyond its usual error, in our test against measurement.", "Beside the open 4f shell of trivalent Ce, Eu or Yb, the gap in r²SCAN usually opens at the 4f levels, and was 4 to 8 times too narrow in our tests on five oxides.", "With spin–orbit coupling a gap in r²SCAN is usually too narrow, so it needn't be nearer the real one than the gap without.", "r²SCAN can choose the wrong magnetic order, or give one to a crystal that really has none."], "caution": "The crystal's structure or ground state is in some doubt; see the notes after the results.", "values": {"filled_shells": {"Eu 5d": {"electrons_per_atom": 0.9, "centre_eV": -3.23, "lower_mark_eV": -4.5, "upper_mark_eV": -2.1}, "Eu 4f": {"electrons_per_atom": 6.1, "centre_eV": -0.55, "lower_mark_eV": -1.7, "upper_mark_eV": 0.0}, "Sn 5s": {"electrons_per_atom": 0.5, "centre_eV": -6.64, "lower_mark_eV": -6.7, "upper_mark_eV": -6.5}, "Sn 5p": {"electrons_per_atom": 0.7, "centre_eV": -4.33, "lower_mark_eV": -4.7, "upper_mark_eV": -2.8}, "F 2p": {"electrons_per_atom": 5.6, "centre_eV": -2.55, "lower_mark_eV": -4.5, "upper_mark_eV": -1.5}}, "shares_within_0.3_eV_of_the_valence_band_top_percent": {"Eu 4f": 92, "F 2p": 6, "the rest": 1}, "shares_within_0.3_eV_of_the_conduction_band_bottom_percent": {"Eu 4f": 93, "F 2p": 5, "the rest": 1}, "shares_of_the_highest_filled_state_percent": {"Eu 4f": 87, "F 2p": 12, "the rest": 1}, "shares_of_the_lowest_empty_state_percent": {"Eu 4f": 95, "F 2p": 3, "the rest": 1}, "other_spins_edge_below_the_valence_band_top_eV": 1.2, "other_spins_edge_above_the_conduction_band_bottom_eV": 3.73, "top_and_bottom_have_opposite_spins": false}, "structure": {"cell": {"a": 9.043, "b": 5.621, "c": 12.167, "beta": 118.07}, "sites": [["Eu", "4e", 0.1876, 0.2417, 0.2656], ["Sn", "4e", 0.2724, 0.7424, 0.0434], ["F", "4e", 0.0265, 0.737, 0.9472], ["F", "4e", 0.0366, 0.5931, 0.7353], ["F", "4e", 0.259, 0.5485, 0.1738], ["F", "4e", 0.269, 0.0239, 0.1384], ["F", "4e", 0.2825, 0.0523, 0.4582], ["F", "4e", 0.2876, 0.5527, 0.4179], ["F", "4e", 0.4819, 0.2302, 0.3606]], "relaxed_in": "r²SCAN", "starting_structure": "a calculated one from the Materials Project"}, "ground_state": {"method": "r²SCAN", "program": "our DFT code", "energy_above_hull_meV_per_atom": 0, "magnetic_order": "ferromagnetic", "kind_of_order_is_decided_in_this_method": false}, "notes_on_the_results": {"notes": ["The remaining notes are on the crystal's structure and ground state.", "Its Eu has a moment of about 6 μB, which marks it as trivalent, or nearly so. The real trivalent ion has no moment in its ground state, since its orbital moment, which is left out here, cancels its spin. r²SCAN also puts its one empty majority-spin 4f level at or just above the Fermi level, which closes any real gap or makes it far too narrow.", "The magnetic order is undecided, since the lowest states are too close to rank with confidence.", "The ground state's band edges weren't searched for again with spin–orbit coupling, so its gap with that may be too wide."]}, "run_times": {"this_property": ["Our DFT code, r²SCAN single point with density of states (36 atoms, 60 k-points, 420-point k-mesh for the density of states, spin-polarised): 11 min on 16 vCPUs (AMD EPYC)."]}}